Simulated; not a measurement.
{"formula": "Zr4PTe5", "space_group": "C2/m", "property": "electric field gradients and quadrupole couplings", "method": {"name": "r²SCAN+rVV10", "program": "dft", "known_error": "In our tests on 74 crystals, 83 quadrupole couplings of various elements lay typically 10% from the measured ones, and within 25% four times in five, though small ones can be far off."}, "notes": ["The gradients are for atoms at rest. Vzz is the tensor's principal value of largest size. A coupling is the size of eQVzz/h, for the isotope's tabulated quadrupole moment Q (Stone, IAEA, INDC(NDS)-0833, 2021). A site's number counts its element's sites in the structure's order.", "Spin–orbit coupling is left out, which can move the gradients at and beside Te. In our tests it moved some heavy elements' by next to nothing, and Bi's in Bi₂Se₃ by over half."], "caution": "Some of these results are doubtful; see the notes after them.", "structure": {"cell": {"a": 17.473, "b": 3.87, "c": 8.049, "beta": 102.32}, "sites": [["Zr", "4i", 0.1497, 0, 0.072], ["Zr", "4i", 0.4991, 0, 0.2188], ["P", "2a", 0, 0, 0], ["Te", "2c", 0, 0, 0.5], ["Te", "4i", 0.3283, 0, 0.1844], ["Te", "4i", 0.3338, 0, 0.6585]], "relaxed_in": "r²SCAN+rVV10", "starting_structure": "a calculated one from the Alexandria database"}, "values": {"sites": {"Zr1": {"Vzz_1e21_V_per_m2": -3.71, "asymmetry": 0.76, "Vzz_axis": "at 84° to its shortest bond (to P)", "isotope": "91Zr", "quadrupole_coupling_size_MHz": 15.8, "highest_NQR_line_MHz": 4.34}, "Zr2": {"Vzz_1e21_V_per_m2": -2.34, "asymmetry": 0.55, "Vzz_axis": "towards a neighbouring Te", "isotope": "91Zr", "quadrupole_coupling_size_MHz": 9.95, "highest_NQR_line_MHz": 2.84}, "P": {"Vzz_1e21_V_per_m2": -1.15, "asymmetry": 0.32}, "Te1": {"Vzz_1e21_V_per_m2": -19.3, "asymmetry": 0.25}, "Te2": {"Vzz_1e21_V_per_m2": 7.3, "asymmetry": 0.54}, "Te3": {"Vzz_1e21_V_per_m2": -3.85, "asymmetry": 0.28}}}, "ground_state": {"method": "r²SCAN+rVV10", "program": "dft", "energy_above_hull_meV_per_atom": 15, "magnetic_order": "none"}, "notes_on_the_results": {"notes": ["At P, Te1, Te2 and Te3, a coarser mesh of k-points may change the gradient by up to a quarter, or by 0.04 × 10²¹ V/m² where it is small."]}, "run_times": {"this_property": ["r²SCAN+rVV10 single point with electric field gradients, 2 runs (10 atoms): 38 s (756 k-points) and 39 s (1,728 k-points) on 16 vCPUs (AMD EPYC)."]}}